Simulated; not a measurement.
{"formula": "Ba2SnTe5", "space_group": "Cm", "property": "band gap", "method": {"name": "HSE06, without phonons or spin–orbit coupling, but for the values that name the coupling", "program": "dft", "known_error": "In our tests HSE06 closed several narrow gaps, of up to 0.3 eV, and an optical one of 0.75 eV. A zero can also be false where the real crystal has a lower symmetry."}, "notes": ["The calculation keeps the crystal's symmetry, so it could miss a gap that needs orbitals or charges to order, or atoms to pair."], "caution": "The crystal's structure or ground state is in some doubt; see the notes after the results.", "values": {"band_gap_eV": 0.0, "band_gap_with_spin_orbit_eV": 0.0}, "structure": {"cell": {"a": 8.775, "b": 11.648, "c": 7.353, "beta": 126.01}, "sites": [["Ba", "4b", 0, 0.2467, 0], ["Sn", "2a", 0.0982, 0, 0.5545], ["Te", "2a", 0.2662, 0, 0.0165], ["Te", "2a", 0.4456, 0, 0.5624], ["Te", "2a", 0.7488, 0, 0.0206], ["Te", "4b", 0.4956, 0.2615, 0.4996]], "relaxed_in": "r²SCAN+rVV10", "starting_structure": "a calculated one from the Alexandria database"}, "ground_state": {"method": "r²SCAN+rVV10", "program": "dft", "energy_above_hull_meV_per_atom": 117, "band_gap_eV": 0.0, "band_gap_with_spin_orbit_eV": 0.0, "magnetic_order": "none"}, "notes_on_the_results": {"notes": ["The valence and conduction bands overlap, by at least 0.29 eV.", "When HSE06 is made self-consistent with spin–orbit coupling, any gap is still under 0.05 eV.", "The remaining notes are on the crystal's structure and ground state.", "The crystal lies 117 meV per atom above another structure of this formula, in space group P2_1/c."]}, "run_times": {"this_property": ["HSE06 single point with band energies (8 atoms, 60 k-points, bands at 8 k-points): 24 s on 16 vCPUs (AMD EPYC).", "HSE06+SOC single point with band energies (8 atoms, 60 k-points, bands at 3 k-points): 5.6 min on 32 vCPUs (Intel Xeon).", "Together these used 3.1 vCPU-hours."]}}